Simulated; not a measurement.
{"formula": "CuPtF6", "space_group": "P-1", "property": "relaxed structure and formation energy", "method": {"name": "r²SCAN", "program": "our DFT code", "known_error": "On oxides and halides in our tests, it missed measured formation enthalpies by 0.07 eV per atom and volumes by 1% on average. Its competing phases and elements may have used any of our builds. Put on one zero, their energies agreed within 0.13 meV per atom in nine of ten, but about one magnetic run in fifty ended in another state."}, "notes": ["The values with spin–orbit coupling rest on a further run, with no atom moved and the spins started along c. All the others leave it out. In our tests on six compounds, our DFT code and VASP differed by 0.01 eV per atom on average in the coupling's effect on the formation energy.", "The hull is built from a list of measured and predicted phases of these elements, in the same method. Most of those were relaxed by a learned potential and then loosely by DFT, which in a few left the potential's cell as it was.", "In our tests the cohesive energies of 22 transition metals missed by 0.4 eV per atom on average, and a compound carries its elements' errors in proportion.", "A label such as Cu1 counts that element's sites, in the structure's order.", "The formation energy is relative to fcc Cu, fcc Pt and F₂ molecules.", "Our list of phases has no other structure of this formula, so none was compared.", "r²SCAN can choose the wrong magnetic order, or give one to a crystal that really has none."], "caution": "Some of these results are doubtful; see the notes after them.", "values": {"formation_energy_eV_per_atom": -1.656, "energy_above_hull_meV_per_atom": 0, "cohesive_energy_eV_per_atom": 3.51, "band_gap_eV": 0.83, "gap_is_direct": false, "least_direct_gap_eV": 0.85, "density_g_per_cm3": 6.38, "volume_Å3_per_atom": 12.12, "magnetic_order": "ferromagnetic", "kind_of_order_is_decided_in_this_method": false, "net_moment_μB_per_formula_unit": 1.0, "formation_energy_with_spin_orbit_eV_per_atom": -1.675, "band_gap_with_spin_orbit_eV": 0.81, "dimensions_of_bonding": 3, "is_polar": false, "nearest_neighbours_Å": {"Cu–F": 1.9, "Pt–F": 1.92}, "neighbours": {"Cu1 and Cu2": "6 F at 1.90 to 2.14 Å [CuF₆ octahedron, uneven bonds, angles 85 to 95°]", "Pt": "6 F at 1.92 to 1.98 Å [PtF₆ octahedron]", "F1, F2, F3, F5 and F6": "1 Pt at 1.92 to 1.97 Å and 1 Cu at 1.91 to 2.14 Å (Pt–F–Cu 132 to 139°)", "F4": "1 Cu at 1.90 Å and 1 Pt at 1.98 Å (Cu–F–Pt 136°)"}, "shortest_distances_of_other_pairs_Å": {"Cu–Pt": 3.57}, "lowest_mixture_of_other_formulas": [{"formula": "PtF4", "space_group": "Fdd2", "share_of_atoms": 0.625, "formation_energy_eV_per_atom": -1.44, "structure_is_from": "the Materials Project"}, {"formula": "CuF2", "space_group": "P2_1/c", "share_of_atoms": 0.375, "formation_energy_eV_per_atom": -1.833, "structure_is_from": "the Materials Project"}], "energy_above_that_mixture_meV_per_atom": -68}, "measured": ["Measured at an unlisted temperature: a = 4.952 Å, b = 4.942 Å, c = 9.624 Å, α = 75.76°, β = 75.77° and γ = 60.51° (Müller, Zeitschrift für anorganische und allgemeine Chemie 556, 79, 1988; COD 1538919). The relaxed volume is 1.4% smaller. In the measured cell, the relaxed fractional coordinates put every atom within 0.06 Å of its measured place.", "Measured: volume 12.28 Å³/atom (diffraction)."], "structure": {"cell": {"a": 4.906, "b": 4.918, "c": 9.628, "alpha": 75.64, "beta": 75.81, "gamma": 60.55}, "sites": [["Cu", "1a", 0, 0, 0], ["Cu", "1h", 0.5, 0.5, 0.5], ["Pt", "2i", 0.218, 0.2758, 0.2499], ["F", "2i", 0.0519, 0.7015, 0.8749], ["F", "2i", 0.1518, 0.4519, 0.6245], ["F", "2i", 0.1934, 0.911, 0.3706], ["F", "2i", 0.2527, 0.647, 0.1261], ["F", "2i", 0.4183, 0.9924, 0.8714], ["F", "2i", 0.4983, 0.2439, 0.3734]], "relaxed_in": "r²SCAN", "before_relaxation": {"source": "a calculated one from the Alexandria database", "space_group": "R-3", "cell": {"a": 5.058, "c": 13.93}, "sites": [["Cu", "3a", 0, 0, 0], ["Pt", "3b", 0, 0, 0.5], ["F", "18f", 0.0062, 0.3579, 0.2491]]}}, "notes_on_the_results": {"notes": ["A learned potential took the first steps in at least one of the crystal's relaxations, and DFT finished the one that gave this structure. The crystal may be unstable against a distortion of lower symmetry.", "The starting structure has space group R-3 with 8 atoms in the primitive cell.", "Through its 6 F, each Cu shares corners with 6 Pt. Through its 6 F, Pt shares corners with 6 Cu.", "The relaxed crystal is itself among the listed phases, one from the Materials Project, and the Materials Project or the COD lists a sample in its space group.", "The magnetic order is undecided, since an order that lay near or below parallel spins in rougher runs has no final run on this structure.", "The band gap is indirect, from a point near k = (0.15, 0.15, −0.39) to a point near k = (−0.31, 0.13, 0.03). Both edges of the gap belong to the minority spin. The least direct gap within one spin lies at a point near k = (0.21, 0.2, 0.55). Here k is in the reciprocal axes of the conventional cell.", "Without a U, the gap in r²SCAN of a compound with moments on an open d shell can be several times too narrow.", "The search for the ground state also went on from the structure and moments of another calculation of this crystal, which had ended lower than its usual starts, and whose times aren't counted here. That calculation began from the measured structure, so the agreement with it isn't a prediction."]}, "run_times": {"relaxation_and_ground_state": ["The learned potential PET-MAD, first guess at the structure, which DFT may not use (8 atoms): 13 s on 4 vCPUs (AMD EPYC).", "Our DFT code, r²SCAN single point, 2 runs (spin-polarised): 19 s (8 atoms, 100 k-points) and 23 s (16 atoms, 108 k-points, light settings) on 4 vCPUs.", "Our DFT code, r²SCAN relaxation, 3 runs (spin-polarised): from 8 s (8 atoms, 432 k-points, 7 steps) to 27 s (8 atoms, 210 k-points, 11 steps) on 16 vCPUs (AMD EPYC), summing to 62 s.", "Our DFT code, r²SCAN single point, 14 runs (8 atoms, light settings): from 9 s (6×6×6 k-mesh) to 20 s (5×5×5 k-mesh, spin-polarised) on 4 vCPUs, summing to 3.0 min.", "Our DFT code, r²SCAN single point, 16 runs (spin-polarised): from 6 s (16 atoms, 72 k-points, light settings) to 22 s (16 atoms, 210 k-points) on 16 vCPUs (AMD EPYC), summing to 3.0 min.", "Our DFT code, r²SCAN single point, 2 runs (16 atoms, 224 k-points, spin-polarised): 76 to 86 s each on 4 vCPUs (Intel Xeon).", "Our DFT code, r²SCAN relaxation, 2 runs (16 atoms, 108 k-points, spin-polarised): 65 s (2 steps) and 3.7 min (7 steps) on 4 vCPUs (Intel Xeon).", "Our DFT code, r²SCAN relaxation (16 atoms, 224 k-points, spin-polarised, 2 steps): 32 s on 16 vCPUs (Intel Xeon).", "Our DFT code, r²SCAN single point with band energies (16 atoms, 224 k-points, bands at 361 k-points, spin-polarised): 39 s on 16 vCPUs (Intel Xeon).", "Our DFT code, r²SCAN single point with band energies, 2 runs (16 atoms, spin-polarised): 75 s (224 k-points, bands at 75 k-points) and 1.7 min (60 k-points, bands at 20 k-points) on 4 vCPUs (Intel Xeon).", "Our DFT code, r²SCAN+SOC single point with band energies (16 atoms, 60 k-points, bands at 20 k-points): 13 min on 4 vCPUs (Intel Xeon).", "Together these used 3.2 vCPU-hours."]}}